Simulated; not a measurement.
{"film": "RhAl", "face": "RhAl(110)", "precursor": "RhCp(CO)2", "co_reactants": ["Al(CH3)3"], "abbreviations": {"CpH": "cyclopentadiene, C5H6", "Cp": "cyclopentadienyl, C5H5"}, "about": "A calculated cycle of thermal atomic layer deposition (ALD), in growth on one face of the film itself, so it says nothing of nucleation on another material. Its values are calculated, and use a measurement only where they say so. The precursor and the process may never have been tried, and volatility wasn't calculated. * marks an adsorbed species, (g) a gas and (s) a solid. Formulas show which atoms are joined, and no multiple bonds.", "caveat": "In rev-vdW-DF2's tests of this slab with Cl, CO and an adatom, a finer k-mesh than the energies' moved an energy of adsorption by up to 0.04 eV (2.3%), a wider cell (where the site was the same) by 0.009 eV (0.5%), and more held layers by 0.06 eV (3.7%), where the percentages are of those energies' mean size.", "series": ["Thermal ALD on RhAl(110) with Al(CH3)3, in which the metal's precursor changes", "Thermal ALD on RhAl(110) from RhCp(CO)2, in which the co-reactant changes", "Thermal ALD from RhCp(CO)2 and Al(CH3)3, in which the film or its face changes"], "conditions": "RhCp(CO)2 at 10 Pa for 2 s, then Al(CH3)3 at 100 Pa for 10 s, each followed by 5 s in vacuum. Single Al(CH3)3 units are in equilibrium with larger molecules, which are taken to land as such units with no barrier.", "method": {"slab": "The slab was cut from the crystal at rev-vdW-DF2's lattice (a = 2.990 Å), and is 6.4 Å thick, with its lowest 50% of atoms held and Al and Rh outermost. In rev-vdW-DF2 it had the lowest surface energy of 8 endings of 5 low-index faces that aren't polar, each in its smallest cell, at chemical potentials midway between those of the film's equilibria with its two neighbouring solids.", "dft": "Plane-wave PAW DFT in our DFT code. Each adsorbed fragment and each step was calculated alone on a slab about 11 to 14 Å wide. Learned potentials proposed poses and paths, and rev-vdW-DF2 gave the structures and the adsorbates' harmonic vibrations. r²SCAN+rVV10, optB88-vdW and RPBE are single points on those. optB88-vdW is close kin to rev-vdW-DF2, so their agreement shows little. RPBE has no dispersion, and can leave a molecule unbound on those structures, which acts as a false barrier to its landing, so its kinetics means little for bulky precursors.", "network": "The steps were listed by rule: the loss of each ligand, the scissions of small fragments, chosen transfers of H and of ligands, and the ways to volatile products. A step outside that list may be faster. A metal complex or silane that any of our cycles doses is taken only in the pose in which it lands, even where a step makes it on the face. Some have a form that is lower by 0.2 to about 2 eV, so such a step can be far too slow. A larger ligand breaks down only by the one or two routes that a rough search with the learned potential PET-MAD found easiest, and takes H in one order. That choice matters: for one Ru precursor, adding other cycles' carbon fragments cut the growth 7 to 600 times, and the precursor's own deposition thousands of times. The co-reactant by itself runs on all this cycle's steps, which depend on the precursor's ligands, so its own deposit, and whether growth counts as self-limited, can differ greatly between cycles on one face.", "rates": "Harmonic transition-state theory, on the adsorbates' own modes less a saddle's lowest, with those under 50 cm⁻¹ raised to that, and ideal gases with their full entropy. There's no tunnelling, and equivalent paths count once. Diffusion and a molecule's landing in its adsorbed state are assumed to have no barrier. An atom joins or leaves a solid, with no barrier, as a bare adatom. On a flat face a lone one usually lies well above the solid, so the last ligand may leave more easily at a real step or island. A metal atom can also do so with one of the face's O, as at a kink, and in a further run with one halogen. Either can give etching, which may or may not be real. Where DFT's layers of a compound film's own elements, or of Al or Zn, gather into islands, atoms also pass straight between those and the solids, which can speed etching as well as growth, though a step's values are a lone adatom's. Other atoms first have to leave theirs.", "simulation": "Our own mean-field rate equations, with 15 sites a nm² and nothing fitted to measurements, ran from the clean face for up to 100 cycles. Residues can go on building up for thousands, so even a growth that isn't marked as still changing may later fall, or stop. By-products never return, one with a metal, Si or B but no C or H leaves no faster than its vapour pressure in that functional allows (where it isn't also a reactant, and the calculated solids and 100 Pa of O2 can make it up; RPBE's is often many powers of ten above the others', and can give false etching), and the face keeps its structure. In a cycle, residues stay on top and block the face, and a solid that their chemical potentials favour is only noted. The precursor was also run by itself, on the steps that all its cycles on this face share, and once more with its metal's carbides, nitrides, oxides and phosphides free to grow and one atomic layer of the film within reach. Any carbon of its own can also become graphite, with no barrier, in a third such run, and in no other. In those three its own O, and its N except on a nitride, are crowded as its other fragments are. No other solid has a surface of its own, so the model can miss the growth of an oxide that ends a real window. The cycles ended sooner only where they repeated exactly, or were very slow to integrate. Any others are marked as still changing if their deposit varied by over 5% plus 0.005 atoms a nm² in the last 30, unless they swing. A swing's mean can depend on the time steps. The metal and each calculated compound of the film's two elements can grow, with no barrier to nucleation or to mixing, though a bare metal atom reaches a compound only through its pure solid, and one atomic layer of the earlier film can react in each cycle, or in the whole of a reactant's run by itself. Many windows rest on that depth. Bare foreign adatoms that are under 1e-20 a site name no solid, unless the face also holds islands of them, or bare carbon chains.", "crowding": "A fragment's binding weakens as in DFT's layers of it, or of one with the same two or more atoms other than H, and steeply beyond the densest, which a small cell can make too sharp for a large ligand. Any other, and NH3, is raised by the layer's spreading pressure times its van der Waals footprint, and if it's volatile by at most its binding. Any attraction in DFT's layers is left out, unless single atoms gather into islands. A gas with a calculated vapour pressure counts as volatile above 1e-4 Pa, a sharp switch that can itself start or stop the growth. Only this cycle's own layers lend their curves, so another cycle on this face may crowd the same fragment differently. A molecule that may lie on top of the layer takes almost no room, so one that evaporates slowly can pile up past a layer. A metal complex's saddle is raised as its reactants are, and any other by the mean of its two sides. There are no hydrogen bonds between unlike species, so NH3 and H2O are hindered too much. In 5678 of our rev-vdW-DF2 calculations of a fragment or a saddle in a layer of another, made after this rule was chosen, the mean rise was 0.52 eV, and 0.80 eV by this rule, whose mean error was 0.50 eV (77% of the rises' mean size). 40% of those layers were of O, CO, Cl or F, and 75% on pure metals. A full layer can jam, since a step's products need their whole size in it, which can give a false lack of growth. Growth can be very sensitive to those sizes: making one residue 7% smaller cut one cycle's a hundredfold, and giving fragments that differ only in H their own sizes, in place of one, moved some onsets by over 200 K, in several functionals alike. The model also assumes that H crowds only H, that bare metal atoms crowd only each other, that a co-reactant's own O, N, halogen, Si, B, Al or Zn species crowd only each other (but for O beside a halide or oxide precursor), and that all the rest crowd each other. In DFT's layers those groups do crowd each other. The assumption stands in for a real layer's defects and for reactions on top of it, so the groups' amounts can add up to more than a real face holds. One further run has a single group. Where a layer was calculated in two cells, and its lone fragment binds more strongly in the wider one than in the narrower, that gain is left out, as is any smaller repulsion."}, "checks_against_measurements": ["This model missed our pass mark against published processes (70% of each outcome right, and temperatures within 50 K, better than guessing their median and 75% in order). So did an earlier version, whose cases guided its changes. It ran at its own doses, on flat faces, and is fitted to no case, but wasn't built blind to any. Growth counted, self-limited or not, at any temperature that the paper tried, unless one foreign solid stayed favoured. The figures are rev-vdW-DF2's. Its new cases are too few for a pass. Of 6 processes that grew the metal, it grew it in 3, but all of those are just old cases with one more dose. In 6 that grew an oxide or a nitride, it grew no metal, but nothing else either. For 7 precursors, its temperatures of decomposition were a mean 219 K from the published ones (42% of the absolute temperature; +162 K with its sign), or 120 K (23%; +40 K) if their carbon can become graphite, against 85 K for guessing their median. Many of the published ones are only upper bounds, and one is disputed. On the old cases, which are no test of the changes, it grew the metal in 19 of the 24 that did (RPBE in 4, and rev-vdW-DF2 in 2 if every adsorbate crowds every other), and wrongly in 3 of the 11 that didn't. It was off by 78 K (16%; +58 K) in 18 lowest reported temperatures of growth, against 47 K for guessing, and by 267 K (50%; +255 K) in 8 of decomposition, or 126 K (24%; +37 K) with graphite, against 86 K. Temperatures outside 50 to 650 °C count as those ends, and without graphite 9 of the 15 precursors didn't decompose below 650 °C. Most of the processes that grew the metal burn the ligands of Ru, Rh or Ir, and none confirms the model's growth from a chloride, or of a silicide or an aluminide.", "Against the tabulated enthalpies of 26 whole reactions of 12 precursors (halides, carbonyls and RuO₄), for each molecule of precursor, the mean absolute error was 1.57 eV (47% of the mean size) in rev-vdW-DF2, 1.59 (47%) in r²SCAN+rVV10, 1.94 (57%) in optB88-vdW and 1.76 (52%) in RPBE. Every one was too far uphill in every method, so the methods' spread doesn't show this error. VASP repeated three of them in all but RPBE, and was a further 0.05 to 0.36 eV uphill (2% to 13% of the error). In rev-vdW-DF2, 93 differences between them of over 0.3 eV (5.1 on average) were 15% off, and 95% had the right sign. So rev-vdW-DF2 missed our pass mark (0.5 eV and 15%). For 3 that burn two precursors' ligands, the mean absolute error was 5.53 eV (8.9% of the mean size) in rev-vdW-DF2, 4.46 (7.1%) in r²SCAN+rVV10, 5.67 (9.1%) in optB88-vdW and 4.88 (7.8%) in RPBE. So rev-vdW-DF2 missed our pass mark (the same).", "Against 15 barriers of small molecules on Ru, Rh, Ir and NiAl, derived from measurements (three are those of functionals that match molecular beams, one of them RPBE), the mean absolute error was 0.41 eV (46% of the mean size) in rev-vdW-DF2, 0.50 (55%) in r²SCAN+rVV10, 0.35 (39%) in optB88-vdW and 0.16 (18%) in RPBE. On average rev-vdW-DF2 put the 7 from the gas 0.56 eV (77%) too low, the 5 splittings on the surface 0.29 eV (31%) too low and the 3 recombinations 0.28 eV (22%) too high. In rev-vdW-DF2, 29 differences between them of over 0.2 eV (0.87 on average) were 58% off, and 86% had the right sign. So rev-vdW-DF2 missed our pass mark (0.2 eV and 25%, with differences under 50% off and 85% right in sign). RPBE met it. Trends between faces are barely tested. No measured case had a halogen, a precursor or a large ligand, or was on Mo or a silicide.", "Against 9 binding energies of H, O and small molecules on Ru, Rh and Ir, derived from measurements, the mean absolute error was 0.33 eV (29% of the mean size) in rev-vdW-DF2, 0.49 (43%) in r²SCAN+rVV10, 0.33 (29%) in optB88-vdW and 0.29 (25%) in RPBE. In rev-vdW-DF2, all of them were too strong. RPBE's error is mostly that of NH₃ and two alkanes, which it binds too weakly or not at all. In rev-vdW-DF2, 7 differences between them of over 0.2 eV (0.61 on average) were 25% off, and 100% had the right sign. So rev-vdW-DF2 missed our pass mark (0.2 eV and 25%, with differences under 50% off and 85% right in sign). Trends between faces are barely tested. No measured case had a halogen, a precursor or a large ligand, or was on Mo or a compound."], "this_network": {"fragments": 75, "steps": {"with a saddle": 102, "with no saddle on their lowest proposed path": 1, "with an estimated top": 2}, "layers": 15}, "how_steps_are_given": "Each functional's list is the reaction energy and the barrier (electronic, in eV), and log10 of the rate constant per second at 200, 300 and 400 °C. All are for the bare face, and count from reactants that lie apart, so crowding changes them. A rate is the constant times each reactant's coverage, and a landing's is for one site at its dose's pressure. The bonds and the prefactor are rev-vdW-DF2's, and the prefactor goes with the electronic barrier at 300 °C. The lists of fastest steps rank only scissions, chosen transfers and desorption, and not additions or most other reverse steps, which may be faster.", "cycle": {"simulation": "rev-vdW-DF2's at 400 °C", "outcome": "no growth of RhAl, with solid C favoured; the co-reactant by itself, from the clean face, goes on depositing its own metal", "route": "A closed route for one unit of film, which doesn't run at any useful rate. It's pieced together from the commonest steps in any of that simulation's cycles, with a preference for taking up a co-reactant and for ordinary by-products.", "net": {"reaction": "RhCp(CO)2(g) + 2 Al(CH3)3(g) → RhAl(s) + AlCp(g) + 2/3 CH2CHCCH(g) + 2 CO(g) + H2(g) + 10/3 CH4(g)", "electronic energy, and free energy at 200, 300 and 400 °C with each gas at 1 bar, in eV": {"rev-vdW-DF2": [0.51, -2.33, -2.86, -3.38], "r²SCAN+rVV10": [0.86, -1.99, -2.52, -3.04], "optB88-vdW": [0.62, -2.23, -2.76, -3.28], "RPBE": [0.48, -2.36, -2.9, -3.42]}, "by_other_methods": {"about": "Enthalpy at 298 K, partly from measurement. The gases and the solid's free atoms are in each method, in Gaussians, with rev-vdW-DF2's vibrations. The atoms condense by their elements' measured enthalpies of sublimation (CRC Handbook, 2000), and a compound forms from its elements in rev-vdW-DF2. It has no spin–orbit coupling, whose lowering of a heavy atom would put deposition further downhill. No rate or simulation uses it. Against the tabulated enthalpies of 12 reductions of gaseous halides and oxides by H₂, the mean absolute error was 0.46 eV (20% of the mean size) in ωB97M-V, 0.55 (23%) in ωB97M(2) and 0.35 (15%) in CCSD(T). So ωB97M-V missed our pass mark (0.5 eV and 15%). On the 26 reactions by which the slabs' methods were checked, the mean absolute error was 0.72 eV (21% of the mean size) in ωB97M-V, 0.85 (25%) in ωB97M(2) and 0.32 (9.4%) in CCSD(T). On the 3 that burn ligands, the mean absolute error was 1.68 eV (2.7% of the mean size) in ωB97M-V, 1.68 (2.7%) in ωB97M(2) and 0.32 (2.1%) in CCSD(T) (on the 1 that gave a value). No scored case had Rh or Ir.", "enthalpy_at_25_°C_eV": {"CCSD(T)": -0.07, "ωB97M-V": -0.35}}}, "doses": [{"dose": "RhCp(CO)2", "sum": "RhCp(CO)2(g) + Al* → RhAl(s) + cyclo[CCCHCHCH]* + 2 CO(g) + H2(g)", "steps": [{"step": "RhCp(CO)2(g) → RhCp(CO)2*", "rev-vdW-DF2": [-2.64, 0.0, 3.7, 3.7, 3.7], "r²SCAN+rVV10": [-2.98, 0.0, 3.7, 3.7, 3.7], "optB88-vdW": [-2.59, 0.0, 3.7, 3.7, 3.7], "RPBE": [-1.05, 0.0, 3.7, 3.7, 3.7]}, {"step": "RhCp(CO)2* → Rh(CO)2* + (Cp)*", "note": "Its lowest proposed path had no saddle. Any further barrier is the height of a pose on that path over the lowest one.", "rev-vdW-DF2": [-0.41, 0.0, 13.0, 13.1, 13.1], "r²SCAN+rVV10": [-0.38, 0.0, 13.0, 13.1, 13.1], "optB88-vdW": [-0.38, 0.0, 13.0, 13.1, 13.1], "RPBE": [-0.19, 0.22, 12.1, 12.5, 12.8], "log10_prefactor": 13.1}, {"step": "(Cp)* → cyclo[CCHCHCHCH]* + H*", "rev-vdW-DF2": [0.45, 0.97, 4.0, 5.6, 6.7], "r²SCAN+rVV10": [0.47, 0.98, 3.9, 5.5, 6.7], "optB88-vdW": [0.44, 1.0, 3.7, 5.3, 6.5], "RPBE": [0.54, 0.96, 4.2, 5.7, 6.9], "bonds_at_the_saddle": "C–H 1.75 Å", "log10_prefactor": 14.2}, {"step": "cyclo[CCHCHCHCH]* → cyclo[CCCHCHCH]* + H*", "rev-vdW-DF2": [-0.15, 0.58, 8.2, 9.1, 9.8], "r²SCAN+rVV10": [-0.29, 0.52, 8.9, 9.7, 10.3], "optB88-vdW": [-0.07, 0.65, 7.5, 8.5, 9.3], "RPBE": [0.49, 9.2, 10.0, 10.5], "bonds_at_the_saddle": "C–H 1.59 Å", "log10_prefactor": 14.2}, {"step": "Rh(CO)2* → Rh(CO)* + CO*", "rev-vdW-DF2": [0.37, 0.65, 6.3, 7.5, 8.4], "r²SCAN+rVV10": [0.34, 0.61, 6.8, 8.0, 8.8], "optB88-vdW": [0.32, 0.63, 6.5, 7.7, 8.5], "RPBE": [0.16, 0.62, 6.7, 7.8, 8.6], "bonds_at_the_saddle": "Rh–C 2.63 Å", "log10_prefactor": 13.3}, {"step": "Rh(CO)* → Rh* + CO*", "rev-vdW-DF2": [0.17, 0.42, 8.1, 8.8, 9.4], "r²SCAN+rVV10": [0.16, 0.38, 8.6, 9.2, 9.7], "optB88-vdW": [0.18, 0.46, 7.7, 8.5, 9.1], "RPBE": [0.15, 0.56, 6.6, 7.6, 8.4], "bonds_at_the_saddle": "Rh–C 2.50 Å", "log10_prefactor": 12.6}, {"step": "CO* → CO(g)", "times": "2", "rev-vdW-DF2": [1.88, 1.88, -3.6, -0.3, 2.0], "r²SCAN+rVV10": [2.06, 2.06, -5.5, -1.9, 0.7], "optB88-vdW": [1.81, 1.81, -2.9, 0.3, 2.5], "RPBE": [1.52, 1.52, 0.2, 2.9, 4.7], "log10_prefactor": 16.3}, {"step": "2 H* → H2*", "rev-vdW-DF2": [0.47, 0.48, 7.8, 8.9, 9.7], "r²SCAN+rVV10": [0.49, 0.49, 7.6, 8.8, 9.6], "optB88-vdW": [0.45, 0.48, 8.0, 9.1, 9.9], "RPBE": [0.43, 0.45, 8.3, 9.3, 10.0], "bonds_at_the_saddle": "H–H 1.18 Å", "log10_prefactor": 13.2}, {"step": "H2* → H2(g)", "rev-vdW-DF2": [0.52, 0.52, 9.4, 10.3, 10.9], "r²SCAN+rVV10": [0.71, 0.71, 7.3, 8.5, 9.4], "optB88-vdW": [0.41, 0.41, 10.5, 11.2, 11.6], "RPBE": [0.3, 0.3, 11.7, 12.1, 12.5], "log10_prefactor": 14.8}, {"step": "Rh* → Rh(s)", "reaction_energy_eV": {"rev-vdW-DF2": -1.04, "r²SCAN+rVV10": -1.07, "optB88-vdW": -0.93, "RPBE": -0.76}}, {"step": "Rh(s) + Al* → RhAl(s)", "reaction_energy_eV": {"rev-vdW-DF2": -1.54, "r²SCAN+rVV10": -1.76, "optB88-vdW": -1.51, "RPBE": -1.76}}]}, {"dose": "Al(CH3)3", "sum": "2 Al(CH3)3(g) + cyclo[CCCHCHCH]* → AlCp(g) + Al* + 2/3 CH2CHCCH(g) + 10/3 CH4(g)", "steps": [{"step": "Al(CH3)3(g) → Al(CH3)3*", "times": "2", "rev-vdW-DF2": [-1.47, 0.0, 5.0, 4.9, 4.9], "r²SCAN+rVV10": [-1.67, 0.0, 5.0, 4.9, 4.9], "optB88-vdW": [-1.43, 0.0, 5.0, 4.9, 4.9], "RPBE": [-0.42, 0.0, 3.9, 3.4, 3.0]}, {"step": "Al(CH3)3* → Al(CH3)2* + CH3*", "times": "2", "rev-vdW-DF2": [-0.13, 0.0, 13.0, 13.1, 13.1], "r²SCAN+rVV10": [-0.29, 0.0, 13.0, 13.1, 13.1], "optB88-vdW": [-0.01, 0.03, 12.8, 12.8, 12.8], "RPBE": [-0.05, 0.02, 12.9, 12.9, 12.9], "bonds_at_the_saddle": "Al–C 3.10 Å", "log10_prefactor": 13.1}, {"step": "Al(CH3)2* → Al(CH3)* + CH3*", "times": "2", "rev-vdW-DF2": [-0.3, 10.3, 10.7, 11.0], "r²SCAN+rVV10": [-0.35, 0.29, 9.8, 10.3, 10.7], "optB88-vdW": [0.2, 10.8, 11.2, 11.4], "RPBE": [-0.24, 10.3, 10.7, 11.0], "bonds_at_the_saddle": "Al–C 2.70 Å", "log10_prefactor": 12.9}, {"step": "Al(CH3)* → Al* + CH3*", "times": "2", "rev-vdW-DF2": [0.88, 1.46, -3.0, -0.4, 1.5], "r²SCAN+rVV10": [0.9, 1.58, -4.3, -1.4, 0.6], "optB88-vdW": [0.97, 1.47, -3.1, -0.4, 1.4], "RPBE": [1.29, 1.79, -6.5, -3.2, -0.9], "bonds_at_the_saddle": "Al–C 2.71 Å", "log10_prefactor": 12.5}, {"step": "CH3* → CH2* + H*", "times": "8/3", "rev-vdW-DF2": [0.26, 0.64, 7.1, 8.1, 8.9], "r²SCAN+rVV10": [0.29, 0.7, 6.5, 7.6, 8.4], "optB88-vdW": [0.32, 0.71, 6.4, 7.5, 8.4], "RPBE": [0.34, 0.7, 6.5, 7.7, 8.5], "bonds_at_the_saddle": "C–H 1.73 Å", "log10_prefactor": 13.8}, {"step": "CH2* → CH* + H*", "times": "8/3", "rev-vdW-DF2": [-0.01, 0.64, 7.3, 8.3, 9.0], "r²SCAN+rVV10": [-0.1, 0.7, 6.7, 7.8, 8.6], "optB88-vdW": [-0.03, 0.65, 7.2, 8.2, 9.0], "RPBE": [0.1, 0.74, 6.2, 7.5, 8.3], "bonds_at_the_saddle": "C–H 1.68 Å", "log10_prefactor": 13.9}, {"step": "2 CH* → C2H2*", "times": "4/3", "rev-vdW-DF2": [-1.41, 0.62, 6.2, 7.4, 8.2], "r²SCAN+rVV10": [-1.43, 0.71, 5.2, 6.5, 7.5], "optB88-vdW": [-1.29, 0.72, 5.1, 6.4, 7.4], "RPBE": [-1.54, 0.56, 6.8, 7.9, 8.6], "bonds_at_the_saddle": "C–C 2.29 Å", "log10_prefactor": 12.8}, {"step": "C2H2* → CHC* + H*", "times": "2/3", "rev-vdW-DF2": [0.45, 1.49, -0.3, 2.3, 4.1], "r²SCAN+rVV10": [0.45, 1.56, -1.1, 1.6, 3.5], "optB88-vdW": [0.48, 1.54, -0.9, 1.8, 3.7], "RPBE": [0.56, 1.53, -0.7, 1.9, 3.8], "bonds_at_the_saddle": "C–H 1.58 Å", "log10_prefactor": 15.4}, {"step": "CHC* → C2* + H*", "times": "2/3", "rev-vdW-DF2": [0.17, 1.2, 1.5, 3.6, 5.1], "r²SCAN+rVV10": [0.06, 1.19, 1.7, 3.7, 5.1], "optB88-vdW": [0.21, 1.26, 0.9, 3.1, 4.6], "RPBE": [1.27, 0.8, 3.0, 4.6], "bonds_at_the_saddle": "C–H 1.57 Å", "log10_prefactor": 14.2}, {"step": "cyclo[CCCHCHCH]* + H* → cyclo[CCHCHCHCH]*", "rev-vdW-DF2": [0.15, 0.74, 4.5, 6.0, 7.0], "r²SCAN+rVV10": [0.29, 0.8, 3.8, 5.4, 6.5], "optB88-vdW": [0.07, 0.72, 4.7, 6.1, 7.1], "RPBE": [0.74, 4.5, 5.9, 6.9], "bonds_at_the_saddle": "C–H 1.59 Å", "log10_prefactor": 12.4}, {"step": "cyclo[CCHCHCHCH]* + H* → (Cp)*", "rev-vdW-DF2": [-0.45, 0.52, 7.6, 8.6, 9.3], "r²SCAN+rVV10": [-0.47, 0.51, 7.7, 8.7, 9.4], "optB88-vdW": [-0.44, 0.57, 7.1, 8.2, 9.0], "RPBE": [-0.54, 0.42, 8.7, 9.5, 10.1], "bonds_at_the_saddle": "C–H 1.75 Å", "log10_prefactor": 13.2}, {"step": "Al* + (Cp)* → Al(Cp)*", "note": "Its top is the highest of several saddles.", "rev-vdW-DF2": [-0.65, 0.3, 9.6, 10.1, 10.5], "r²SCAN+rVV10": [-0.79, 0.31, 9.5, 10.0, 10.4], "optB88-vdW": [-0.75, 0.29, 9.8, 10.3, 10.6], "RPBE": [-1.34, 10.2, 10.6, 10.9], "bonds_at_the_saddle": "Al–C 2.56 Å", "log10_prefactor": 12.8}, {"step": "Al(Cp)* → AlCp(g)", "rev-vdW-DF2": [3.1, 3.1, -15.8, -10.2, -6.4], "r²SCAN+rVV10": [3.6, 3.6, -21.1, -14.6, -10.1], "optB88-vdW": [3.04, 3.04, -15.2, -9.7, -5.9], "RPBE": [2.41, 2.41, -8.5, -4.2, -1.2], "log10_prefactor": 17.0}, {"step": "C2H2* + C2* → CHCHCC*", "times": "2/3", "rev-vdW-DF2": [0.02, 1.49, -2.7, 0.0, 2.0], "r²SCAN+rVV10": [0.21, 1.68, -4.7, -1.6, 0.6], "optB88-vdW": [0.01, 1.49, -2.7, 0.1, 2.0], "RPBE": [-0.08, 1.52, -3.0, -0.2, 1.8], "bonds_at_the_saddle": "C–C 1.95 Å", "log10_prefactor": 13.2}, {"step": "CHCHCC* + H* → CH2CHCC*", "times": "2/3", "rev-vdW-DF2": [0.05, 0.58, 6.7, 7.9, 8.6], "r²SCAN+rVV10": [0.17, 0.62, 6.3, 7.5, 8.3], "optB88-vdW": [-0.1, 0.59, 6.6, 7.8, 8.6], "RPBE": [-0.19, 0.57, 6.9, 8.0, 8.8], "bonds_at_the_saddle": "C–H 1.61 Å", "log10_prefactor": 13.0}, {"step": "CH2CHCC* + H* → CH2CHCCH*", "times": "2/3", "rev-vdW-DF2": [-0.42, 0.8, 4.6, 6.1, 7.2], "r²SCAN+rVV10": [-0.43, 0.89, 3.6, 5.3, 6.5], "optB88-vdW": [-0.33, 0.82, 4.3, 5.9, 7.0], "RPBE": [-0.26, 0.72, 5.4, 6.8, 7.7], "bonds_at_the_saddle": "C–H 1.56 Å", "log10_prefactor": 13.1}, {"step": "CH2CHCCH* → CH2CHCCH(g)", "times": "2/3", "rev-vdW-DF2": [2.37, 2.37, -5.8, -1.5, 1.5], "r²SCAN+rVV10": [2.68, 2.68, -9.1, -4.2, -0.8], "optB88-vdW": [2.16, 2.16, -3.6, 0.3, 3.1], "RPBE": [1.19, 1.19, 6.8, 8.9, 10.4], "log10_prefactor": 19.3}, {"step": "CH3* + H* → CH4*", "times": "10/3", "rev-vdW-DF2": [-0.16, 0.65, 6.6, 7.9, 8.8], "r²SCAN+rVV10": [0.01, 0.78, 5.1, 6.7, 7.8], "optB88-vdW": [-0.31, 0.62, 6.9, 8.2, 9.1], "RPBE": [-0.58, 0.51, 8.0, 9.1, 9.8], "bonds_at_the_saddle": "C–H 1.60 Å", "log10_prefactor": 13.6}, {"step": "CH4* → CH4(g)", "times": "10/3", "rev-vdW-DF2": [0.12, 0.12, 11.4, 11.4, 11.4], "r²SCAN+rVV10": [0.15, 0.15, 11.1, 11.2, 11.2], "optB88-vdW": [0.16, 0.16, 11.0, 11.1, 11.1], "RPBE": [-0.07, 0.0, 13.0, 13.1, 12.8], "log10_prefactor": 12.5}]}]}, "competing_reactions": {"fastest_steps_of_each_reactant_and_ligand": {"RhCp(CO)2*": [{"step": "RhCp(CO)2* → Rh(CO)2* + (Cp)*", "values": "as above"}, {"step": "RhCp(CO)2* → RhCp(CO)* + CO*", "rev-vdW-DF2": [-0.67, 0.26, 10.2, 10.7, 11.0], "r²SCAN+rVV10": [-0.73, 0.23, 10.5, 10.9, 11.2], "optB88-vdW": [-0.7, 0.23, 10.4, 10.9, 11.2], "RPBE": [-0.8, 0.17, 11.1, 11.4, 11.7], "bonds_at_the_saddle": "Rh–C 3.04 Å", "log10_prefactor": 12.9}, {"step": "RhCp(CO)2* → Rh(cyclo[CCHCHCHCH])(CO)2* + H*", "rev-vdW-DF2": [-0.09, 0.75, 6.2, 7.4, 8.2], "r²SCAN+rVV10": [-0.18, 0.72, 6.5, 7.6, 8.4], "optB88-vdW": [0.01, 0.88, 4.8, 6.2, 7.2], "RPBE": [0.45, 1.03, 3.3, 4.9, 6.1], "bonds_at_the_saddle": "C–H 1.57 Å", "log10_prefactor": 13.9}, {"step": "RhCp(CO)2* → RhCp(CO)2(g)", "rev-vdW-DF2": [2.64, 2.64, -9.0, -4.2, -0.9], "r²SCAN+rVV10": [2.98, 2.98, -12.6, -7.2, -3.5], "optB88-vdW": [2.59, 2.59, -8.5, -3.8, -0.5], "RPBE": [1.05, 1.05, 7.9, 9.8, 11.0], "log10_prefactor": 19.0}], "Al(CH3)3*": [{"step": "Al(CH3)3* → Al(CH3)2* + CH3*", "values": "as above"}, {"step": "Al(CH3)3* → Al(CH3)3(g)", "rev-vdW-DF2": [1.47, 1.47, 2.9, 5.4, 7.2], "r²SCAN+rVV10": [1.67, 1.67, 0.7, 3.7, 5.7], "optB88-vdW": [1.43, 1.43, 3.3, 5.8, 7.5], "RPBE": [0.42, 0.42, 13.0, 13.1, 13.1], "log10_prefactor": 18.3}], "(Cp)*": [{"step": "(Cp)* → cyclo[CCHCHCHCH]* + H*", "values": "as above"}, {"step": "(Cp)* → CHCHCHCHCH*", "rev-vdW-DF2": [0.97, 1.66, -4.2, -1.2, 0.8], "r²SCAN+rVV10": [0.92, 1.71, -4.8, -1.7, 0.5], "optB88-vdW": [0.94, 1.7, -4.7, -1.6, 0.5], "RPBE": [1.18, 1.75, -5.2, -2.1, 0.1], "bonds_at_the_saddle": "C–C 2.14 Å", "log10_prefactor": 13.3}], "CO*": [{"step": "CO* → CO(g)", "values": "as above"}, {"step": "CO* → C* + O*", "rev-vdW-DF2": [1.41, 2.69, -16.0, -11.1, -7.7], "r²SCAN+rVV10": [1.41, 2.88, -17.9, -12.7, -9.0], "optB88-vdW": [1.26, 2.67, -15.8, -10.9, -7.5], "RPBE": [1.98, 3.08, -20.1, -14.5, -10.6], "bonds_at_the_saddle": "C–O 1.78 Å", "log10_prefactor": 12.6}], "CH3*": [{"step": "CH3* → CH2* + H*", "values": "as above"}, {"step": "CH3* → CH3(g)", "rev-vdW-DF2": [1.93, 1.93, -3.2, 0.2, 2.5], "r²SCAN+rVV10": [1.9, 1.9, -2.9, 0.4, 2.7], "optB88-vdW": [1.83, 1.83, -2.2, 1.0, 3.3], "RPBE": [1.36, 1.36, 2.9, 5.2, 6.8], "log10_prefactor": 17.1}]}, "the_precursor_alone": {"about": "One dose and purge of the precursor on the clean face at 400 °C, in rev-vdW-DF2's simulation.", "gases_given_off_less_taken_up_per_nm2": {"CO(g)": 8.0, "H2(g)": 4.5, "RhCp(CO)2(g)": -4.0}, "left_on_each_nm2": {"cyclo[CCCHCHCH]*": 2.8, "CCHCHCC*": 1.1, "Rh*": 0.51}, "one_of_its_routes": "RhCp(CO)2(g) → Rh(s) + cyclo[CCCHCHCH]* + 2 CO(g) + H2(g)", "steps": [{"step": "RhCp(CO)2(g) → RhCp(CO)2*", "values": "as above"}, {"step": "RhCp(CO)2* → Rh(CO)2* + (Cp)*", "values": "as above"}, {"step": "(Cp)* → cyclo[CCHCHCHCH]* + H*", "values": "as above"}, {"step": "cyclo[CCHCHCHCH]* → cyclo[CCCHCHCH]* + H*", "values": "as above"}, {"step": "Rh(CO)2* → Rh(CO)* + CO*", "values": "as above"}, {"step": "Rh(CO)* → Rh* + CO*", "values": "as above"}, {"step": "CO* → CO(g)", "times": "2", "values": "as above"}, {"step": "2 H* → H2*", "values": "as above"}, {"step": "H2* → H2(g)", "values": "as above"}, {"step": "Rh* → Rh(s)", "values": "as above"}]}, "by_thermodynamics": {"about": "Each reactant's most favourable overall reaction by itself or with the film, whatever its rate, among the calculated solids and this network's gases, by rev-vdW-DF2's free energy at 300 °C.", "RhCp(CO)2": {"reaction": "4/3 RhAl(s) + RhCp(CO)2(g) → 2/3 Al2O3(s) + 7/3 Rh(s) + 23/4 C(s) + 5/4 CH4(g)", "electronic energy, and free energy at 200, 300 and 400 °C with each gas at 1 bar, in eV": {"rev-vdW-DF2": [-7.49, -6.91, -6.79, -6.66], "r²SCAN+rVV10": [-7.96, -7.38, -7.26, -7.13], "optB88-vdW": [-7.91, -7.33, -7.21, -7.09], "RPBE": [-4.88, -4.3, -4.18, -4.06]}, "agreement": "The functionals agree on the sign at 300 °C, where they differ by up to 3.08 eV, or 48% of its mean size."}, "Al(CH3)3": {"reaction": "Al(CH3)3(g) → 1/4 Al4C3(s) + 9/4 CH4(g)", "electronic energy, and free energy at 200, 300 and 400 °C with each gas at 1 bar, in eV": {"rev-vdW-DF2": [-1.58, -1.92, -1.98, -2.05], "r²SCAN+rVV10": [-1.71, -2.04, -2.11, -2.17], "optB88-vdW": [-1.54, -1.87, -1.94, -2.01], "RPBE": [-1.28, -1.62, -1.69, -1.75]}, "agreement": "The functionals agree on the sign at 300 °C, where they differ by up to 0.42 eV, or 22% of its mean size."}}, "decomposition_in_the_gas": {"method": "Single points in Gaussian bases in our DFT code, on PBE0-D3(BJ) structures, for the single steps that a search with the learned potential OrbMol-v2 found likeliest. Saddles have transition-state theory's rates, and bonds that break without one a ceiling, from rejoining at every collision. The rates are for 10 Pa of the vapour in 100 Pa of N2, and are forward ones alone, so less is lost where the products rejoin. Surfaces, chains and routes of several steps aren't counted, and can be far faster. Against 5 measured rates of silanes' and aluminium alkyls' eliminations at high pressure, the rates were off by a mean factor of 18.1 in ωB97M-V, 19.8 in PBE0-D3(BJ) and 86.0 in r²SCAN-D4. As free-energy barriers, in ωB97M-V, 8 differences between them of over 0.2 eV (0.68 on average) were 29% off, and 100% had the right sign. So ωB97M-V missed our pass mark (tenfold, with differences under 50% off and 85% right in sign). No transition metal's rate was checked, nor the slowing at low pressure. These rates aren't in the simulation.", "RhCp(CO)2": {"fastest_at_400_°C": "RhCp(CO)2 → RhCp(CO) + CO", "log10 of a ceiling on the calculated channels' forward rate per second at 200, 300 and 400 °C": {"ωB97M-V": [-5.1, -1.1, 1.8], "PBE0-D3(BJ)": [-8.3, -3.7, -0.5], "r²SCAN-D4": [-9.8, -5.0, -1.6], "ωB97M(2)": [-7.9, -3.4, -0.2], "CCSD(T)": [-7.0, -2.6, 0.5]}}, "Al(CH3)3": {"fastest_at_400_°C": "Al(CH3)3 → Al(CH3)2 + CH3", "log10 of a ceiling on the calculated channels' forward rate per second at 200, 300 and 400 °C": {"ωB97M-V": [-21.6, -14.8, -9.9], "PBE0-D3(BJ)": [-18.9, -12.6, -8.1], "r²SCAN-D4": [-17.6, -11.4, -7.1], "ωB97M(2)": [-21.1, -14.3, -9.6], "CCSD(T)": [-20.3, -13.7, -9.0]}}}}, "simulated_growth": {"about": "Simulated every 25 °C. Growth is the metal's atoms a nm² in the last cycle, and counts from 0.15. It's unlimited, as in chemical vapour deposition, if it's over 30 or if a dose of the precursor by itself still deposits over a quarter as much after 200 to 1,900 s of it, on the shared steps, which lack any traps or routes that this cycle's add. That deposit may then still be changing, by tenfold or more. What one reactant deposits otherwise is named at about that share, and etching is a net loss of the metal. Such rates assume an endless supply of gas. Self-limited growth needn't be saturated, since the cycle may clear the residues that stop a reactant by itself. A window is where growth is self-limited, the metal's share of the deposit is within 9 at.% of the film's, the precursor doesn't go on depositing with its residues, and no foreign solid is named. One is named only if it's favoured at the end of every dose (in unlimited growth, of the precursor's), among the elements and the incomplete set of compounds, nearly all binary, that were calculated. The face also has to hold over one atom a nm² of each of its foreign elements, even if only in whole ligands, so a solid may be favoured within a window too. Of several, the one that gains most for each of its atoms is named, though another may be more stable. All four functionals put every checked deposition from a halide, a carbonyl or RuO4 too far uphill, by about half of its enthalpy's mean size, so a lack of growth, or etching, may be false even where they agree.", "doubt": "The precursor's carbon has no sink in the model's main runs, so any that stays shuts the face, and limits the growth by assumption. A lack of deposition by the precursor alone, or a window's upper end, is therefore no sign that it's stable. In the other limit, if its carbon can also become graphite with no barrier, which may be too easy, the precursor alone first goes on depositing at 475 °C in rev-vdW-DF2. Only bare C atoms and chains become graphite, so any other fragments can jam the face, and delay that by over 100 K.", "rev-vdW-DF2": {"outcomes": {"50 °C": "no growth of RhAl, with solid C favoured", "75 to 100 °C": "no growth of RhAl", "125 to 250 °C": "no growth of RhAl, with solid C favoured", "275 to 450 °C": "no growth of RhAl, with solid C favoured; the co-reactant by itself, from the clean face, goes on depositing its own metal", "475 to 525 °C": "no growth of RhAl, with solid C favoured", "550 to 600 °C": "no growth of RhAl, with solid C favoured; the co-reactant by itself, from the clean face, goes on depositing its own metal", "625 to 650 °C": "the cycles deposit an excess of the co-reactant's metal, with solid C favoured; the co-reactant by itself, from the clean face, goes on depositing its own metal"}, "°C": [100, 150, 200, 250, 300, 350, 400], "Rh in a cycle": [0.012, 0, 0, 0, 0, 0, 0], "Al in a cycle": [0, 0, 0, 0, 0, 0.0056, 0], "Rh from the precursor alone, with no sink for its carbon": [0.0053, 0.014, 0, 0, 0, 0, 0], "Rh from the precursor alone, if its residues can form solids, and its carbon graphite, with no barrier": [0.0053, 0.014, 0, 0, 0, 0, 0], "atoms from Al(CH3)3 alone, in one dose after a long exposure of the clean face": [0, 0, 0, 0.065, 0.49, 2.9, 12], "still_changing_in_the_last_cycle": "125 and 575 to 600 °C", "C left in broken ligands by its first dose": [0.045, 2.4, 19, 20, 20, 20, 20], "at_400_°C_where_the_cycles_give_no_growth": {"left_on_each_nm2": {"Al*": 14, "Al(CH3)*": 6.0, "CCHCHCC*": 2.5, "C2*": 2.2}}}, "r²SCAN+rVV10": {"outcomes": {"50 °C": "no growth of RhAl, with solid C favoured", "75 to 125 °C": "no growth of RhAl", "150 to 300 °C": "no growth of RhAl, with solid C favoured", "325 to 625 °C": "no growth of RhAl, with solid C favoured; the co-reactant by itself, from the clean face, goes on depositing its own metal", "650 °C": "the cycles deposit an excess of the co-reactant's metal, with solid C favoured; the co-reactant by itself, from the clean face, goes on depositing its own metal"}, "°C": [100, 150, 200, 250, 300, 350, 400], "Rh in a cycle": [0, 0.0076, 0.0062, 0.11, 0, 0, 0], "Al in a cycle": [0, 0, 0.01, 0.11, 0, 0, 0.056], "Rh from the precursor alone, with no sink for its carbon": [0, 0.029, 0, 0, 0, 0, 0], "Rh from the precursor alone, if its residues can form solids, and its carbon graphite, with no barrier": [0, 0.029, 0, 0, 0, 0, 0], "atoms from Al(CH3)3 alone, in one dose after a long exposure of the clean face": [0, 0, 0, 0, 0.13, 1.1, 5.8], "still_changing_in_the_last_cycle": "200 to 225, 425 to 500, 550 and 600 °C", "earlier_cycles_that_did_grow_where_the_last_doesn't,_if_ten_or_more": {"150 °C": 10, "275 °C": 10}, "C left in broken ligands by its first dose": [0.5, 2.1, 14, 20, 20, 20, 20], "at_400_°C_where_the_cycles_give_no_growth": {"left_on_each_nm2": {"Al*": 16, "Al(CH3)*": 6.0, "C2*": 3.3, "CCHCHCC*": 1.1}, "most_limiting_step": "None was confirmed. Making CHCHCC* → C2H2* + C2* ten times faster both ways raises the growth a few cycles later from 0.00097 to 0.0032, the most of 17 tried that pile up no residue, but that gain fades. Over the last 20 of 200 more cycles the mean growth is 7.3e-06 with that haste, and 3.3e-05 without. No other step was followed so long."}}, "optB88-vdW": {"outcomes": {"50 to 300 °C": "no growth of RhAl, with solid C favoured", "325 to 350 °C": "no growth of RhAl, with solid C favoured; the co-reactant by itself, from the clean face, goes on depositing its own metal", "375 to 525 °C": "no growth of RhAl, with solid C favoured", "550 to 600 °C": "no growth of RhAl, with solid C favoured; the co-reactant by itself, from the clean face, goes on depositing its own metal", "625 to 650 °C": "the cycles deposit an excess of the co-reactant's metal, with solid C favoured; the co-reactant by itself, from the clean face, goes on depositing its own metal"}, "°C": [100, 150, 200, 250, 300, 350, 400], "Rh in a cycle": [0, 0.015, 0, 0, 0, 0, 0], "Al in a cycle": [0, 0, 0, 0, 0, 0.0058, 0.007], "Rh from the precursor alone, with no sink for its carbon": [0, 0.0097, 0.0089, 0, 0, 0, 0], "Rh from the precursor alone, if its residues can form solids, and its carbon graphite, with no barrier": [0, 0.0097, 0.0089, 0, 0, 0, 0], "atoms from Al(CH3)3 alone, in one dose after a long exposure of the clean face": [0, 0, 0, 0.012, 0.082, 0.38, 0.025], "still_changing_in_the_last_cycle": "500 to 525 and 575 °C", "C left in broken ligands by its first dose": [0.0078, 0.15, 2.9, 19, 20, 20, 20], "at_400_°C_where_the_cycles_give_no_growth": {"left_on_each_nm2": {"Al*": 12, "Al(CH3)*": 6.0, "CCHCHCC*": 3.6, "C2*": 0.53}, "most_limiting_step": "The face is still slowly filling with C, of which the doses remove less than they bring."}}, "RPBE": {"outcomes": {"50 °C": "no growth of RhAl", "75 to 550 °C": "no growth of RhAl, with solid C favoured", "575 to 625 °C": "no growth of RhAl, with solid C favoured; the co-reactant by itself, from the clean face, goes on depositing its own metal", "650 °C": "the cycles deposit an excess of the co-reactant's metal, with solid C favoured; the co-reactant by itself, from the clean face, goes on depositing its own metal"}, "°C": [100, 150, 200, 250, 300, 350, 400], "Rh in a cycle": [0, 0, 0.01, 0.0079, 0, 0, 0], "Al in a cycle": [0, 0, 0, 0, 0, 0, 0.0074], "Rh from the precursor alone, with no sink for its carbon": [0, 0, 0, 0.0091, 0, 0, 0], "Rh from the precursor alone, if its residues can form solids, and its carbon graphite, with no barrier": [0, 0, 0, 0.0091, 0, 0, 0.0072], "still_changing_in_the_last_cycle": "300 to 325, 450, 550 to 575 and 650 °C", "C left in broken ligands by its first dose": [0.0066, 0.12, 0.48, 1.8, 11, 15, 15], "at_400_°C_where_the_cycles_give_no_growth": {"left_on_each_nm2": {"Al*": 7.4, "Al(CH3)*": 4.0, "CCHCHCC*": 2.5, "cyclo[CCCHCHCH]*": 1.4}, "most_limiting_step": "RhCp(CO)2* → RhCp(CO)* + CO*, in the dose and purge of RhCp(CO)2. Its barrier on the bare face is 0.17 eV. Made ten times faster both ways, it raises the growth a few cycles later from 5.6e-07 to 5.1e-06, the most of 29 tried that pile up no residue. Over the last 20 of 200 more cycles the mean growth is 5.4e-07 with that haste, and 5.8e-08 without."}}, "rev-vdW-DF2, if every adsorbate crowds every other": {"50 °C": "no growth of RhAl", "75 to 100 °C": "no growth of RhAl, with solid C favoured", "125 °C": "no growth of RhAl", "150 °C": "no growth of RhAl, with solid C favoured", "175 °C": "no growth of RhAl", "200 to 475 °C": "no growth of RhAl, with solid C favoured", "500 to 550 °C": "no growth of RhAl, with solid C favoured; the co-reactant by itself, from the clean face, goes on depositing its own metal", "575 to 650 °C": "no growth of RhAl, with solid C favoured"}}, "one_simulated_cycle": {"about": "Cycle 100 of rev-vdW-DF2's simulation at 400 °C, on each nm². Only the largest amounts are given.", "doses": [{"dose": "RhCp(CO)2", "gases_given_off_less_taken_up": {}, "left_after_its_purge": {"Al*": 14, "Al(CH3)*": 6.0, "CCHCHCC*": 2.5, "C2*": 2.2}, "change_in_solids": {}}, {"dose": "Al(CH3)3", "gases_given_off_less_taken_up": {"CH3(g)": 0.012}, "left_after_its_purge": {"Al*": 14, "Al(CH3)*": 6.0, "CCHCHCC*": 2.5, "C2*": 2.2}, "change_in_solids": {}}]}, "simulated_window_up_to_400_°C": {"rev-vdW-DF2": "none", "r²SCAN+rVV10": "none", "optB88-vdW": "none", "RPBE": "none", "agreement": "No functional has one.", "rev-vdW-DF2, if every adsorbate crowds every other": "none"}}